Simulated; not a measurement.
{"formula": "CsRb3W2S8", "space_group": "P-3m1", "property": "spin–orbit splittings at the band edges", "method": {"name": "r²SCAN with spin–orbit coupling", "program": "dft", "known_error": "In our tests on 11 semiconductors with no atom heavier than tellurium, r²SCAN's split-off energies were typically 5% under the measured ones (in Carrier and Wei, arXiv:cond-mat/0403409), while its gaps are usually too narrow, and its spin splittings have had only one test against measurement (Sakano et al., arXiv:1205.3005)."}, "notes": ["The bands, and so the gap, were made self-consistent with spin–orbit coupling, with no atom moved.", "The crystal has an inversion, which with time reversal keeps every level twofold, so no band's spins are split.", "The remaining notes are on the crystal's structure and ground state.", "The gap in r²SCAN+rVV10 is typically 20 to 30% too narrow, by our tests."], "structure": {"cell": {"a": 7.103, "c": 11.477}, "sites": [["Cs", "1a", 0, 0, 0], ["Rb", "1b", 0, 0, 0.5], ["Rb", "2d", "1/3", "2/3", 0.2298], ["W", "2d", "1/3", "2/3", 0.6948], ["S", "2d", "1/3", "2/3", 0.5056], ["S", "6i", 0.1652, 0.8348, 0.7591]], "relaxed_in": "r²SCAN+rVV10", "starting_structure": "a calculated one from the Alexandria database"}, "values": {"r²SCAN_gap_without_the_coupling_eV": 2.32, "r²SCAN_gap_with_the_coupling_eV": 2.29, "valence_top_at": "Γ", "conduction_bottom_at": "M", "valence_spin_splitting_meV": 0, "valence_spin_splitting_coefficient_α_eV_Å": 0, "conduction_spin_splitting_meV": 0, "conduction_spin_splitting_coefficient_α_eV_Å": 0}, "ground_state": {"method": "r²SCAN+rVV10", "program": "dft", "energy_above_hull_meV_per_atom": 104, "magnetic_order": "none"}, "notes_on_the_results": {"notes": ["Without the coupling, neither edge is a threefold level that lies clear of the other bands, so no split-off energy is given."]}, "run_times": {"this_property": ["r²SCAN single point, 2 runs (14 atoms): 8 s (36 k-points) and 15 s (108 k-points) on 4 vCPUs (Intel Xeon).", "r²SCAN single point with band energies, 2 runs (14 atoms, 36 k-points): 17 s (bands at 11 k-points) and 20 s (bands at 25 k-points) on 4 vCPUs (Intel Xeon).", "r²SCAN+SOC single point with band energies (14 atoms, 36 k-points, with a search for the band edges over many further k-points): 14 s on 16 vCPUs (Intel Xeon).", "Together these used 7.7 vCPU-minutes."]}}